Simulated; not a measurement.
{"formula": "Ta2Ni3B2", "space_group": "Cmmm", "property": "Bader charges", "method": {"name": "r²SCAN, with Bader's analysis of the density", "program": "our DFT code", "known_error": "In our tests on over 100 crystals, our DFT code's and VASP's mean charges of an element differed by 0.01 e in the median, and by about 0.3 e at most, in perchlorates, where our DFT code's match a calculation with all the electrons."}, "notes": ["Sites are numbered by element in the order of the structure's list, and are given only where an element's atoms differ by 0.05 e or more.", "A Bader charge is not an oxidation state: in a salt it's usually smaller, and in an alloy it also counts how the atoms share the space.", "Our own script averages the atoms' charges, and gives any maximum of the density on a bond between two like atoms of a non-metal or metalloid to those atoms.", "Electrons between the atoms, as in an electride, count as an atom's unless the density has a maximum there.", "The values leave out spin–orbit coupling."], "values": {"mean_charges_e": {"Ta": 1.47, "Ni": -0.31, "B": -1.0}, "charges_of_unlike_sites_e": {"Ni1": -0.22, "Ni2": -0.36}, "mean_basin_volumes_Å3": {"Ta": 11.9, "Ni": 12.0, "B": 8.6}}, "structure": {"cell": {"a": 3.033, "b": 15.52, "c": 3.264}, "sites": [["Ta", "4i", 0, 0.1664, 0], ["Ni", "2a", 0, 0, 0], ["Ni", "4j", 0, 0.4235, 0.5], ["B", "4j", 0, 0.2802, 0.5]], "relaxed_in": "r²SCAN", "starting_structure": "a calculated one from the Alexandria database"}, "ground_state": {"method": "r²SCAN", "program": "our DFT code", "energy_above_hull_meV_per_atom": 111, "magnetic_order": "none"}, "run_times": {"this_property": ["Our DFT code, r²SCAN single point with Bader charges (7 atoms, 1,404 k-points): 41 s on 4 vCPUs (AMD EPYC)."]}}